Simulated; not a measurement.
{"property": "core-level binding energies and their shifts (XPS)", "surface": "bare Ir(111)", "species": "NF3 (nitrogen trifluoride), after a reaction on the surface. It is split into FN (bonded to the surface's Ir) and 2 × F (bonded to the surface's Ir). Within the adsorbate 2 F–N bonds opened.", "structure_from": "r²SCAN+rVV10 in our DFT code relaxed it, after a search with a learned potential. That search was for the whole adsorbate and met this product on the way, so other products may lie lower, and the barrier to it wasn't calculated. In that functional it lies at -3.27 eV from the clean slab and the free adsorbate.", "series": ["Core levels of the products of the adsorption of fluorinating gases on bare Ir(111), changing the gas", "Core levels of the products of the adsorption of the compounds MF3 on bare Ir(111), changing the central atom M", "Core levels of the products of the adsorption of NF3 on the close-packed faces of bare metals, changing the metal"], "slab": "The slab was cut from the bulk crystal, with 4 atomic layers. The lowest 2 are held at the bulk's places. Here its cell has 64 Ir, N and 3 F in all, on 1.02 nm², which makes 0.98 of the added species per nm².", "definition": "A binding energy is the energy that takes one electron out of that atom's core shell, with the other electrons relaxed and the nuclei held, as in the main line of an X-ray photoelectron spectrum (XPS). It counts from the Fermi level. For a shift from a gas, the clean face's work function is added. A shift is this line less the other, so that a positive one is a higher binding energy. Its initial-state part is the change in the depth of the shell's Kohn–Sham level without a hole, and its final-state part is the rest, which is negative where the hole is better screened. Satellites, multiplets and vibrations are left out.", "method": "Plane-wave PAW DFT in VASP 6.6.1, in r²SCAN, RPBE and PBEsol, all on that one structure, with a cutoff of 450 eV, real-space projectors, Gaussian smearing of 0.15 eV, a shifted 3×3 mesh, and the Coulomb kernel cut off across the vacuum. The PAW files are Ir, N_GW and F. Each energy is the difference of two self-consistent total energies, with and without the hole (ΔSCF). The hole is spherical and has no spin, and the rest of the core is frozen. The runs have no spin. The electron goes to the Fermi level. Our own classical correction, for a charge and its mirror image with the calculated dipole, takes out the repulsion of the hole's periodic images. Charges are Bader's, from critic2, and count the hole's own. They're only a rough guide to a shift, since a hole makes its atom's basin swell, and the border between two atoms of one element moves easily. So a species' gain of Bader electrons overstates what the hole draws from the slab, most of all where its atom is bonded to the surface. A bond here is a distance within about 0.4 Å of the sum of two covalent radii.", "scale": "The calculation gives only differences, so each functional is made to match one measured line of each element, which no shift depends on: F 1s at 694.31 eV in HF gas (as given by Beach, 1985); N 1s at 405.52 eV in NH3 gas (as given by Jana and Herbert, 2023); Ir 4f7/2 at 60.8 eV from the Fermi level in iridium (as given by the X-Ray Data Booklet).", "known_errors": "Our lab check was on faces of metals, clean and with atoms or small molecules. r²SCAN missed 19 measured shifts of the substrate's own top atoms by 0.07 eV on average, or 20% of their mean size (RPBE by 0.06 eV and PBEsol by 0.06 eV), and by 0.1 at most, and had the right sign in 15 of the 15 of 0.2 eV or more. It missed 34 binding energies by 0.20 eV on average, or 0.05% (RPBE by 0.26 eV and PBEsol by 0.27 eV), and by 0.7 at most. In a change of those from one species or surface to another it missed by 0.29 eV, or 23% of the changes' mean size. That met our own marks. It had no case like this one, with such a species on this sort of substrate, so these values' errors may be larger. On the molecules by which we chose the PAW files, r²SCAN's shifts differed on average from those of all-electron PySCF, whose whole core relaxes, by 0.03 eV for F (3%; 8 molecules; 0.01 eV in the final-state part alone) and 0.04 eV for N (1%; 8 molecules; 0.02 eV in the final-state part alone). No all-electron calculation has tested the frozen core of Ir. In tests on Al, Cu or Ru, a line moved by 0.02 eV on average and 0.07 at most with the holes twice as far apart, at the same coverage (6 holes, in PBEsol); by 0.01 eV on average and 0.02 at most with a finer k-mesh (6 holes, in PBEsol); by 0.04 eV on average and 0.14 at most with a cutoff of 600 eV and exact projectors (6 holes, in r²SCAN). At the top of a tall species the holes' distance moved one by 0.11 eV. No thicker slab of a metal was tested. No shift of a surface species from a free molecule was checked against measurements, and such a one also has the error of the face's vacuum level. The lines are for this coverage, and include the field of the species in the other cells. In three PBEsol tests outside metals, a quarter of the coverage moved a line by 0.14 to 0.37 eV, or 14 to 27% of the species' change to the vacuum level. A line also depends on its structure: bonds 0.02 Å shorter moved one molecule's Hf 4f by 0.22 eV.", "substrate": {"about": "Its own lines are of a hole in a supercell of 64 atoms of the bulk crystal, at the slab's calculated lattice. The scales' crystals have lattices of their own, so even a pure metal's line can differ a little from the one that sets its scale.", "binding_energy_eV": {"Ir 4f7/2": {"r²SCAN": 60.81, "RPBE": 60.81, "PBEsol": 60.81}}, "clean_face's_work_function_eV": {"r²SCAN": 5.56, "RPBE": 5.35, "PBEsol": 5.64}, "work_function_with_the_species_in_r²SCAN_eV": 6.36}, "lines": [{"line": "F 1s", "atom": "F1", "which_is": "F, bonded to Ir of the surface", "atoms_like_it_with_itself": 2, "bond_lengths_ang": {"surface Ir": [1.95]}, "height_over_the_clean_face's_outermost_heavy_atom_ang": 2.0, "binding_energy_eV": {"r²SCAN": 681.74, "RPBE": 681.86, "PBEsol": 681.95}, "shifts": [{"from": "free NF3's F bonded to N", "eV": {"r²SCAN": -7.49, "RPBE": -7.38, "PBEsol": -7.18}, "initial-state_part_in_r²SCAN_eV": -3.36, "final-state_part_in_r²SCAN_eV": -4.13}], "in_r²SCAN": {"bader_charge_without_and_with_the_hole_e": [-0.57, 0.01], "species'_gain_of_bader_electrons_with_the_hole": 0.52, "correction_for_the_hole's_images_already_included_eV": -0.01}}, {"line": "N 1s", "atom": "N2", "which_is": "N in FN, bonded to F, and to Ir of the surface", "atoms_like_it_with_itself": 1, "bond_lengths_ang": {"F": [1.4], "surface Ir": [1.79]}, "height_over_the_clean_face's_outermost_heavy_atom_ang": 2.1, "binding_energy_eV": {"r²SCAN": 398.16, "RPBE": 398.18, "PBEsol": 398.4}, "shifts": [{"from": "free NF3's N bonded to 3 F", "eV": {"r²SCAN": -10.48, "RPBE": -10.35, "PBEsol": -10.08}, "initial-state_part_in_r²SCAN_eV": -4.18, "final-state_part_in_r²SCAN_eV": -6.3}], "in_r²SCAN": {"bader_charge_without_and_with_the_hole_e": [0.04, -0.24], "species'_gain_of_bader_electrons_with_the_hole": 1.12, "correction_for_the_hole's_images_already_included_eV": 0.0}}, {"line": "F 1s", "atom": "F3", "which_is": "F in FN, bonded to N", "atoms_like_it_with_itself": 1, "bond_lengths_ang": {"N": [1.4]}, "height_over_the_clean_face's_outermost_heavy_atom_ang": 2.7, "binding_energy_eV": {"r²SCAN": 683.99, "RPBE": 684.07, "PBEsol": 684.14}, "shifts": [{"from": "free NF3's F bonded to N", "eV": {"r²SCAN": -5.24, "RPBE": -5.18, "PBEsol": -4.99}, "initial-state_part_in_r²SCAN_eV": -0.89, "final-state_part_in_r²SCAN_eV": -4.35}], "in_r²SCAN": {"bader_charge_without_and_with_the_hole_e": [-0.32, 0.12], "species'_gain_of_bader_electrons_with_the_hole": 0.78, "correction_for_the_hole's_images_already_included_eV": -0.02}}, {"line": "Ir 4f7/2", "atom": "Ir4", "which_is": "surface Ir bonded to 9 Ir, and to F of the species", "atoms_like_it_with_itself": 2, "bond_lengths_ang": {"Ir": "2.67 to 2.76", "species F": [1.95]}, "height_over_the_clean_face's_outermost_heavy_atom_ang": 0.0, "binding_energy_eV": {"r²SCAN": 60.95, "RPBE": 60.94, "PBEsol": 60.95}, "shifts": [{"from": "the substrate's own line", "eV": {"r²SCAN": 0.14, "RPBE": 0.14, "PBEsol": 0.15}, "initial-state_part_in_r²SCAN_eV": 0.13, "final-state_part_in_r²SCAN_eV": 0.01}], "in_r²SCAN": {"bader_charge_without_and_with_the_hole_e": [0.32, 0.13], "correction_for_the_hole's_images_already_included_eV": 0.0}}, {"line": "Ir 4f7/2", "atom": "Ir5", "which_is": "surface Ir bonded to 9 Ir, and to N of the species", "atoms_like_it_with_itself": 1, "bond_lengths_ang": {"Ir": "2.73 to 2.89", "species N": [1.79]}, "height_over_the_clean_face's_outermost_heavy_atom_ang": 0.3, "binding_energy_eV": {"r²SCAN": 61.27, "RPBE": 61.2, "PBEsol": 61.19}, "shifts": [{"from": "the substrate's own line", "eV": {"r²SCAN": 0.46, "RPBE": 0.39, "PBEsol": 0.38}, "initial-state_part_in_r²SCAN_eV": 0.16, "final-state_part_in_r²SCAN_eV": 0.3}], "in_r²SCAN": {"bader_charge_without_and_with_the_hole_e": [0.31, 0.14], "correction_for_the_hole's_images_already_included_eV": 0.0}}], "agreement_of_the_functionals": {"shifts_whose_sign_they_agree_on": 5, "shifts_whose_sign_they_disagree_on": 0, "their_mean_span": "0.21 eV, or 4% of the shifts' mean size"}, "clean_face's_top_atoms'_binding_energies_in_r²SCAN_eV": ["Ir bonded to 9 Ir, 0.0 Å deep: 60.34", "Ir bonded to 12 Ir, 2.2 Å deep: 60.96"], "structure": {"about": "In Å, with z along the outward normal. The atoms with lines are numbered, and the rest of the species and the slab's nearest atoms follow.", "cell_ang": [[10.844, 0.0, 0.0], [-5.422, 9.391, 0.0], [0.0, 0.0, 20.0]], "atoms": ["F1 0.00 0.00 0.00", "N2 1.43 2.39 0.07", "F3 0.36 3.00 0.73", "Ir4 2.76 4.77 -1.94", "Ir5 1.39 2.42 -1.71", "F 2.79 4.83 0.00", "Ir 0.03 0.05 -1.94", "Ir 1.42 5.52 -4.13", "Ir 4.10 5.52 -4.14", "Ir 2.74 3.19 -4.12", "Ir 4.11 7.11 -2.01", "Ir 1.39 7.13 -2.00", "Ir 5.49 4.76 -2.00", "Ir -1.35 2.43 -2.00", "Ir 0.01 4.78 -2.00", "Ir 4.15 2.38 -2.00", "Ir 2.80 0.04 -2.00", "Ir 1.40 0.86 -4.12", "Ir 0.06 3.18 -4.16", "Ir 2.73 9.45 -2.00", "Ir 6.84 7.08 -2.00"]}, "run_times": ["the ground state of a slab in VASP, in PBEsol and then RPBE and then r²SCAN (68 atoms): 2,045 s on 16 vCPUs (AMD EPYC).", "a core hole of a slab in VASP, in PBEsol and then RPBE and then r²SCAN, 5 runs (68 atoms): 1,655 to 2,486 s each on 16 vCPUs (AMD EPYC)."]}